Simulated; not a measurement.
{"formula": "V4Zn5", "space_group": "I4/mmm", "property": "surface energy and work function", "of": {"face": "(1 0 0)", "termination": "2 Zn, with V at 0.10 Å beneath it as cut"}, "method": {"name": "r²SCAN on a slab", "program": "dft", "known_error": "In our r²SCAN tests on four faces of Fe and Ni, work functions were 0.25 to 1.0 eV too low, and Fe's mean surface energy matched measurement; other magnets' are untested."}, "notes": ["Those differ slightly, which adds to the error of any difference between the runs, and can by itself fail a check.", "The slab was started in the crystal's magnetic order, and no other was tried at the face.", "The surface stress is rough: in our test on one face of a metal, it went from 0.8 to 1.9 N/m with the mesh and the thickness.", "The moments are sizes, for each element's outermost atoms, however deep those lie. Each is within a sphere whose radius is about 0.4 of its atom's shortest bond, so a change in that bond at the face changes the value by that alone.", "The cut breaks 49.4 V–Zn (2.66 to 2.99 Å) and 14.1 Zn–Zn (2.56 Å) bonds per nm², for the two new faces together.", "The slab is bare and stoichiometric. A learned potential (PET-OMat) chose its cut and starting positions, from which r²SCAN relaxed it. A reconstruction may have been missed, and no other thickness was tried."], "caution": "The crystal's structure or ground state is in some doubt; see the notes after the results.", "values": {"surface_energy_J_per_m2": 1.79, "work_function_eV": 3.59, "tensile_surface_stress_averaged_over_directions_N_per_m": 1.2, "outer_atoms_move_out_from_slab_middle_A": {"Zn": -0.07}, "moment_within_spheres_of_topmost_atoms_μB": {"V": 1.24}, "their_moment_within_spheres_in_the_crystal_μB": {"V": 0.83}}, "structure": {"cell": {"a": 8.727, "c": 3.244}, "sites": [["V", "8i", 0.3421, 0, 0], ["Zn", "2a", 0, 0, 0], ["Zn", "8h", 0.3304, 0.3304, 0]], "relaxed_in": "r²SCAN", "starting_structure": "a calculated one from the Materials Project", "slab": {"atoms": 27, "thickness_A": 13.1, "surface_cell": {"a": 3.24, "b": 8.73, "gamma": 90.0}}}, "ground_state": {"method": "r²SCAN", "program": "dft", "energy_above_hull_meV_per_atom": 39, "magnetic_order": "antiferromagnetic"}, "notes_on_the_results": {"notes": ["The remaining notes are on the crystal's structure and ground state.", "DFT often gives a metal weak moments that the real one lacks, so this one's may not be real."]}, "run_times": {"this_property": ["The learned potential PET-OMat, first guess at the structure, which DFT may not use (9 atoms): 9 s on 4 vCPUs (AMD EPYC).", "The learned potential PET-OMat, screening and relaxations of candidate slabs, 3 runs (at most 96 atoms): from 42 s (1 face) to 1.9 min (12 faces) on 16 vCPUs (Intel Xeon), summing to 3.3 min.", "r²SCAN relaxation in a fixed cell (18 atoms, 72 k-points, spin-polarised, cell with vacuum, 5 steps): 10 min on 16 vCPUs (AMD EPYC).", "r²SCAN single point, 10 runs (spin-polarised): from 48 s (9 atoms, 1,782 k-points) to 4.9 min (72 atoms, 42 k-points, cell with vacuum) on 16 vCPUs, summing to 22 min.", "r²SCAN relaxation in a fixed cell, 4 runs (spin-polarised, cell with vacuum): from 74 s (27 atoms, 60 k-points, 5 steps) to 6.1 min (72 atoms, 20 k-points, 9 steps) on 16 vCPUs (AMD EPYC), summing to 12 min.", "Together these used 13 vCPU-hours.", "These runs were for 5 cuts of its faces together."]}}